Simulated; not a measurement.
{"material": "GaSe-type AlTe on InSe, antiparallel", "series": ["One layer on InSe, antiparallel, on a common lattice: the upper layer changes", "GaSe-type AlTe on one layer, antiparallel, on a common lattice: the lower layer changes"], "method": "Plane-wave PAW DFT in VASP, with static nuclei and a dipole correction, for a free-standing stack. It's relaxed in r²SCAN+rVV10 at 380 eV and 12×12 k-points, and again in each of rev-vdW-DF2, optB86b-vdW and LDA, on that method's own lattice. The layers are strained to one lattice, at which their tensions cancel, so there is no moiré. HSE06-D3(BJ) gives single points on the r²SCAN+rVV10 structures, at 380 eV and 9×9 k-points. Levels are generalised Kohn–Sham ones, on the mesh and the lines of symmetry, or for HSE06 on its mesh and at the main method's edges and valleys. Spin–orbit coupling is left out unless it's named, and starts with spin were tried in r²SCAN+rVV10. Each layer's type of structure is assumed, and it may never have been made in that form. The whole upper layer is shifted along the cell's long diagonal, and at each shift only its mean place in the plane is held. Each stacking keeps its symmetry, which in the hollows is threefold. Barriers and stresses are read from a Fourier series through those energies and slopes. Real bilayers switch by moving their walls, so the barrier gives no coercive field. The FFT grids are set by hand, so that compared runs share them, and VASP warns wherever one is under its accurate size.", "definitions": "In the eclipsed stacking the facing anions lie over each other, and the hollow ones are a third and two thirds of the cell's long diagonal from it. A stacking's letters are its planes' sites from the bottom, with capitals for the anions and a space between layers. Two layers are parallel if the sites run the same way from the first plane of each to its second. The binding energy is against the layers alone on the same lattice, per area of one interface, and a spacing is between the facing planes of atoms. The potential's step is the electrostatic potential in the vacuum above less that below, and so is positive where the dipole points up. An electron's vacuum level is that much higher below than above. The polarisation is the dipole per area, which is ε₀ times the step. The moved electrons are those that cross the middle of a gap as the layers are put together.", "known_errors": ["Against measurements, r²SCAN+rVV10's mean absolute error, as a share of their mean, is 16% for the steps of BN's and four dichalcogenides' parallel stacks of 2 to 6 layers (chiefly Wang et al., arXiv:2108.07659, and Cao et al., arXiv:2407.20303; 14 values, mostly too low; 18% in changes between like cases, with 13 of 16 the right way; mark met); 2.8% for a BN bilayer's steps up to 1.7 GPa (arXiv:2609.30491; 5 values, mostly too high; 13% in changes between like cases, with 10 of 10 the right way; mark met); 6% for the splittings at K between the layers of WSe₂ (2 values; 36% in changes between like cases, with 1 of 1 the right way; mark met); 7% for bilayers' shear modes (10 values, mostly too low; 29% in changes between like cases, with 4 of 4 the right way; mark met); 6% for their breathing modes (7 values, mostly too low; 48% in changes between like cases, with 5 of 5 the right way; mark met); 51% for a shear wall's width in WS₂ (Weston et al., arXiv:1911.12664, who don't define it; 1 value, too high; mark missed); 0.3% for hexagonal layers' lattice constants, against their bulk crystals' (11 values, mostly too high; 2.2% in changes between like cases, with 53 of 53 the right way; mark met); 1.6% for the distances between layers' middles, against their bulk crystals' (13 values, mostly too high; 3.4% in changes between like cases, with 67 of 67 the right way; mark met). The marks are our own, and were set beforehand.", "Barriers and binding energies weren't checked against measurements. In an early sample of these bilayers, the bridge's energy differs from the RPA's by 6% (40 cases, and 30% at worst) in r²SCAN+rVV10, and by 77% (40 cases, mostly above, and 124% at worst) in HSE06-D3(BJ). Neither the RPA nor HSE06-D3(BJ) has its own spacings, on which that energy depends steeply.", "The LDA has no long-range dispersion. Its binding energies in an early sample of bilayers differ from r²SCAN+rVV10's by 34% (144 cases, mostly below, and 50% at worst).", "In an early sample, Quantum ESPRESSO differs from VASP by 7% (47 cases, mostly below, and at worst −9.9 against +1.9 mV) in the step, and 11% (56 cases, mostly below, and 18% at worst) in the bridge's energy. Each such percentage is the sum of the differences' sizes over the sum of the values'. A later case can differ by more than the sample's worst.", "A Janus layer's own step differs between the codes through Quantum ESPRESSO's potentials, which were made for PBE. In one MoSSe layer its step is 11% under VASP's with PseudoDojo's and 5% over with SG15's, while harder potentials move VASP's by under 2%.", "Band edges and gaps weren't checked against measurements. These methods' gaps, HSE06's included, are usually under a free layer's quasiparticle gap."], "layers_from_the_bottom": [{"layer": "InSe", "structure": "of GaSe's type", "r²SCAN+rVV10": {"own_lattice_constant_A": 4.005, "strain_percent": 0.93, "size_of_its_own_step_V": 0.0}}, {"layer": "GaSe-type AlTe", "structure": "of GaSe's type", "r²SCAN+rVV10": {"own_lattice_constant_A": 4.077, "strain_percent": -0.86, "size_of_its_own_step_V": 0.0}}], "symmetry": "The two hollow stackings aren't related by symmetry, so they can differ in energy, and their dipoles needn't be opposite.", "lattice_constant_A": {"r²SCAN+rVV10": 4.042, "rev-vdW-DF2": 4.062, "optB86b-vdW": 4.053, "LDA": 3.989}, "binding_energy_in_the_lower_hollow_meV_per_A2": {"r²SCAN+rVV10": 14.41, "LDA": 10.05}, "stackings": {"first hollow": {"sites": "AbbA BaaB", "spacing_A": {"r²SCAN+rVV10": 3.391, "rev-vdW-DF2": 3.281, "optB86b-vdW": 3.277, "LDA": 3.154}, "potential's_step_mV": {"r²SCAN+rVV10": 107.6, "rev-vdW-DF2": 163.3, "optB86b-vdW": 153.4, "LDA": 162.7, "HSE06-D3(BJ)": 83.9}, "upward_force_left_on_the_upper_layer_eV_per_A_per_cell": {"HSE06-D3(BJ)": -0.101}, "electrons_moved_up_1e12_per_cm2": {"r²SCAN+rVV10": [-2.7]}, "shear_mode_of_rigid_layers_per_cm": {"r²SCAN+rVV10": 12.1, "optB86b-vdW": 12.3, "LDA": 13.0}, "breathing_mode_of_rigid_layers_per_cm": {"r²SCAN+rVV10": 23.7, "rev-vdW-DF2": 24.6, "optB86b-vdW": 24.7, "LDA": 25.9}, "gap_eV": {"r²SCAN+rVV10": 1.341, "rev-vdW-DF2": 0.979, "rev-vdW-DF2 with spin–orbit coupling": 0.927, "optB86b-vdW": 1.028, "LDA": 1.095, "HSE06": 1.667}, "valence_and_conduction_edges_against_the_vacuum_above_eV": {"r²SCAN+rVV10": [-5.466, -4.125], "rev-vdW-DF2": [-5.418, -4.439], "rev-vdW-DF2 with spin–orbit coupling": [-5.344, -4.417], "optB86b-vdW": [-5.392, -4.363], "LDA": [-5.384, -4.289], "HSE06": [-5.697, -4.029]}, "their_places": {"r²SCAN+rVV10": ["0.19 of the way from Γ to K, with 23% and 77% on the layers from the bottom", "Γ, with 92% and 8% on the layers from the bottom"], "rev-vdW-DF2 with spin–orbit coupling": ["0.15 of the way from Γ to K, with 28% and 72% on the layers from the bottom", "Γ, with 84% and 16% on the layers from the bottom"], "HSE06": ["0.19 of the way from Γ to K, with 22% and 78% on the layers from the bottom", "Γ, with 93% and 7% on the layers from the bottom"]}}, "second hollow": {"sites": "AbbA CbbC", "energy_over_the_first_hollow_meV_per_cell": {"r²SCAN+rVV10": 1.01, "LDA": -3.6, "HSE06-D3(BJ)": -8.85}, "spacing_A": {"r²SCAN+rVV10": 3.327, "rev-vdW-DF2": 3.175, "optB86b-vdW": 3.182, "LDA": 3.038}, "potential's_step_mV": {"r²SCAN+rVV10": 111.9, "rev-vdW-DF2": 184.8, "optB86b-vdW": 174.6, "LDA": 190.9, "HSE06-D3(BJ)": 84.1}, "upward_force_left_on_the_upper_layer_eV_per_A_per_cell": {"HSE06-D3(BJ)": -0.1}, "electrons_moved_up_1e12_per_cm2": {"r²SCAN+rVV10": [-2.76]}, "shear_mode_of_rigid_layers_per_cm": {"r²SCAN+rVV10": 13.0, "optB86b-vdW": 14.3, "LDA": 15.5}, "breathing_mode_of_rigid_layers_per_cm": {"r²SCAN+rVV10": 22.3, "rev-vdW-DF2": 23.1, "optB86b-vdW": 23.1, "LDA": 23.6}, "gap_eV": {"r²SCAN+rVV10": 1.317, "rev-vdW-DF2": 0.964, "rev-vdW-DF2 with spin–orbit coupling": 0.915, "optB86b-vdW": 1.012, "LDA": 1.074, "HSE06": 1.642}, "valence_and_conduction_edges_against_the_vacuum_above_eV": {"r²SCAN+rVV10": [-5.438, -4.121], "rev-vdW-DF2": [-5.371, -4.406], "rev-vdW-DF2 with spin–orbit coupling": [-5.3, -4.385], "optB86b-vdW": [-5.347, -4.335], "LDA": [-5.318, -4.244], "HSE06": [-5.669, -4.028]}, "their_places": {"r²SCAN+rVV10": ["0.19 of the way from Γ to K, with 24% and 76% on the layers from the bottom", "Γ, with 91% and 9% on the layers from the bottom"], "rev-vdW-DF2 with spin–orbit coupling": ["0.15 of the way from Γ to K, with 31% and 69% on the layers from the bottom", "Γ, with 82% and 18% on the layers from the bottom"], "HSE06": ["0.19 of the way from Γ to K, with 23% and 77% on the layers from the bottom", "Γ, with 93% and 7% on the layers from the bottom"]}}, "bridge": {"sites": "midway between the hollows", "energy_over_the_first_hollow_meV_per_cell": {"r²SCAN+rVV10": 17.34, "LDA": 17.66, "HSE06-D3(BJ)": 22.95}, "spacing_A": {"r²SCAN+rVV10": 3.493, "LDA": 3.254}, "potential's_step_mV": {"r²SCAN+rVV10": 100.7, "LDA": 165.0, "HSE06-D3(BJ)": 75.1}, "upward_force_left_on_the_upper_layer_eV_per_A_per_cell": {"HSE06-D3(BJ)": -0.098}}, "eclipsed": {"sites": "AbbA AccA", "energy_over_the_first_hollow_meV_per_cell": {"r²SCAN+rVV10": 79.95, "LDA": 73.72, "HSE06-D3(BJ)": 127.26}, "spacing_A": {"r²SCAN+rVV10": 4.096, "rev-vdW-DF2": 3.97, "optB86b-vdW": 3.961, "LDA": 3.905}, "potential's_step_mV": {"r²SCAN+rVV10": 61.0, "rev-vdW-DF2": 121.8, "optB86b-vdW": 112.1, "LDA": 106.7, "HSE06-D3(BJ)": 38.6}, "upward_force_left_on_the_upper_layer_eV_per_A_per_cell": {"HSE06-D3(BJ)": -0.082}}}, "sliding_between_the_hollows": {"change_in_the_step_from_the_first_to_the_second_mV": {"r²SCAN+rVV10": 4.3, "rev-vdW-DF2": 21.5, "optB86b-vdW": 21.2, "LDA": 28.2, "HSE06-D3(BJ)": 0.2}, "half_the_change_in_polarisation_pC_per_m": {"r²SCAN+rVV10": 0.019, "rev-vdW-DF2": 0.095, "optB86b-vdW": 0.094, "LDA": 0.125, "HSE06-D3(BJ)": 0.001}, "methods_agree_on_that_change's_sign": "too small to tell in some", "methods_agree_on_the_lower_hollow": "no", "barrier_from_the_lower_hollow_meV_per_cell": {"r²SCAN+rVV10": 17.39, "LDA": 21.29}, "barrier_from_the_lower_hollow_meV_per_A2": {"r²SCAN+rVV10": 1.229, "LDA": 1.545}, "barrier_from_the_higher_hollow_meV_per_cell": {"r²SCAN+rVV10": 16.38, "LDA": 17.7}, "largest_shear_stress_out_of_the_lower_hollow_MPa": {"r²SCAN+rVV10": 253.0, "LDA": 361.0}}, "r²SCAN+rVV10_along_the_long_diagonal": {"shift_from_the_eclipsed_stacking_A": [0.0, 1.167, 2.334, 2.917, 3.501, 4.084, 4.668, 5.835], "energy_meV_per_cell": [79.95, 50.19, 0.0, 9.33, 17.34, 10.87, 1.01, 51.42], "spacing_A": [4.096, 3.777, 3.391, 3.445, 3.493, 3.418, 3.327, 3.782], "potential's_step_mV": [61.0, 80.6, 107.6, 104.2, 100.7, 105.7, 111.9, 79.5]}, "r²SCAN+rVV10_structure_in_the_first_hollow": {"cell_A": [[3.5008, -2.0212, 0.0], [3.5008, 2.0212, 0.0], [0.0, 0.0, 28.0]], "fractional_positions": {"Se": "0.0000 0.0000 0.2529; 0.0000 0.0000 0.4426", "In": "0.3333 0.3333 0.2979; 0.3333 0.3333 0.3976", "Te": "0.3333 0.3333 0.5637; 0.3333 0.3333 0.7471", "Al": "0.0000 0.0000 0.6096; 0.0000 0.0000 0.7011"}}, "run_times": ["r²SCAN+rVV10 relaxation in VASP, 8 runs (4 atoms): 87 to 314 s each on 8 vCPUs (AMD EPYC, Intel Xeon).", "r²SCAN+rVV10 relaxation in VASP, 7 runs (4 to 8 atoms): 197 to 683 s each on 16 vCPUs (AMD EPYC, Intel Xeon).", "r²SCAN+rVV10 relaxation in VASP, 6 runs (8 atoms): 448 to 696 s each on 32 vCPUs (AMD EPYC).", "r²SCAN+rVV10 single point and bands in VASP, 2 runs (8 atoms): 159 to 232 s each on 32 vCPUs (AMD EPYC, Intel Xeon).", "r²SCAN+rVV10 single points in VASP, 2 runs (8 atoms): 647 to 937 s each on 16 vCPUs (Intel Xeon).", "rev-vdW-DF2 relaxation in VASP, 13 runs (4 to 8 atoms): 69 to 399 s each on 8 vCPUs (AMD EPYC, Intel Xeon).", "rev-vdW-DF2 relaxation in VASP, 5 runs (8 atoms): 263 to 373 s each on 16 vCPUs (AMD EPYC, Intel Xeon).", "rev-vdW-DF2 single point and bands in VASP, 2 runs (8 atoms): 102 to 133 s each on 16 vCPUs (AMD EPYC).", "rev-vdW-DF2 single point and bands with spin–orbit coupling in VASP, 2 runs (8 atoms): 528 to 661 s each on 32 vCPUs (AMD EPYC).", "rev-vdW-DF2 single points in VASP, 2 runs (8 atoms): 499 to 575 s each on 8 vCPUs (AMD EPYC).", "optB86b-vdW relaxation in VASP, 13 runs (4 to 8 atoms): 47 to 348 s each on 8 vCPUs (AMD EPYC, Intel Xeon).", "optB86b-vdW relaxation in VASP, 5 runs (8 atoms): 232 to 335 s each on 16 vCPUs (AMD EPYC).", "optB86b-vdW single point and bands in VASP, 2 runs (8 atoms): 142 to 168 s each on 16 vCPUs (AMD EPYC, Intel Xeon).", "optB86b-vdW single points in VASP, 2 runs (8 atoms): 413 to 431 s each on 8 vCPUs (Intel Xeon).", "LDA relaxation in VASP, 13 runs (4 to 8 atoms): 25 to 176 s each on 8 vCPUs (AMD EPYC, Intel Xeon).", "LDA relaxation in VASP, 5 runs (8 atoms): 210 to 506 s each on 16 vCPUs (AMD EPYC, Intel Xeon).", "LDA single point and bands in VASP, 2 runs (8 atoms): 86 to 135 s each on 16 vCPUs (Intel Xeon).", "LDA single points in VASP, 2 runs (8 atoms): 261 to 367 s each on 8 vCPUs (AMD EPYC, Intel Xeon).", "HSE06-D3(BJ) single point in VASP, 4 runs (8 atoms): 1,525 to 4,379 s each on 32 vCPUs (AMD EPYC, Intel Xeon).", "r²SCAN+rVV10 single points with spin in VASP, 2 runs (8 atoms): 545 to 689 s each on 16 vCPUs (AMD EPYC, Intel Xeon).", "r²SCAN+rVV10 single points of the layers, together and alone, in VASP, 2 runs (8 atoms): 257 to 293 s each on 16 vCPUs (AMD EPYC)."]}